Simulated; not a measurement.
{"material": "PdS₂ on HfSSe", "family": "stacked monolayers of transition-metal dichalcogenides", "design": {"first": "HfSSe", "second": "PdS2"}, "what": "The band offsets of one monolayer on another. The barrier for an electron is the second sheet's conduction edge less the first's, and for a hole the first's valence edge less the second's. Where a sheet's two faces are of different elements, the one named last faces the other sheet. A polar sheet's free structure may be given either way up. No sheet's stability was tested. Structures are Cartesian, in Å.", "method": "Each free sheet is relaxed in r²SCAN+rVV10 within its structure type, after a rough relaxation in PBEsol. Its band edges against the vacuum are HSE06's, with r²SCAN's shift by spin–orbit coupling. A slightly strained common cell, relaxed in r²SCAN+rVV10, adds the dipole that joining makes. It stands for a twisted or incommensurate stack, on which the spacing and binding depend. The sheets' mixing of states and screening of each other are left out, as are excitons, and an alloy is one ordered cell. All is in VASP, without spin polarisation.", "check_against_measurements": {"summary": "Five measured barriers for electrons, all between dichalcogenides of Mo, W or Pt, were missed by 0.07 eV on average, and the difference between two that share a sheet by 0.13 eV, against 0.29 for predicting no change. Three are differences of excitons' energies that neglect their binding, so are probably too small (Baranowski 2017, Catanzaro 2023, Zhao 2024), one is converted from a valence offset (Li 2021, with Goryca 2019's gaps), and the only one from tunnelling spectra was missed by 0.26 eV (Zhang 2025). No polar sheet, no sheet of Zr, Hf or Pd, and no gap or binding energy was checked.", "properties": {"barrier for electrons": {"bar": "missed, with only five measured junctions and four independent changes, where it asks for six of each (their error in a change was 0.13 eV, against 0.29 for predicting none)", "least_change_taken_as_resolved": "0.3 eV"}}, "failed": {"barrier for holes": "an error in a change of 1.12 eV, against a bar of 0.35 and 1.07 for predicting no change, mostly through three doubtful measurements among nine"}}, "caution": "Some of these results are doubtful; see the notes after them.", "first": {"name": "HfSSe", "formula": "HfSeS", "structure_type": "octahedra, like CdI₂", "edges_against_the_facing_vacuum_eV": {"r2SCAN": {"valence": -6.143, "conduction": -4.984}, "HSE06": {"valence": -6.394, "conduction": -4.838}, "HSE06_with_spin_orbit_shift": {"valence": -6.246, "conduction": -4.835}}, "edges_in_this_cell's_zone": ["Γ", "M"], "gap_eV": 1.411, "least_direct_gap_eV": 2.289, "vacuum_rise_from_far_to_facing_side_eV": 0.069, "before_relaxing": {"symbols": ["S", "Hf", "Se"], "cell": [[3.6465, 0.0, 0.0], [-1.82325, 3.157962, 0.0], [0.0, 0.0, 17.129279]], "positions": [[-0.0, 2.105308, 7.0], [0.0, 0.0, 8.438812], [1.82325, 1.052654, 10.129279]]}, "relaxed": {"symbols": ["S", "Hf", "Se"], "cell": [[3.689182, 0.0, 0.0], [-1.844591, 3.194925, 0.0], [0.0, 0.0, 16.992775]], "positions": [[-0.0, 2.12995, 7.0], [-0.0, 0.0, 8.385896], [1.844591, 1.064975, 9.992775]]}}, "second": {"name": "PdS2", "formula": "PdS2", "structure_type": "pentagons, like PdSe₂", "edges_against_the_facing_vacuum_eV": {"r2SCAN": {"valence": -5.717, "conduction": -4.298}, "HSE06": {"valence": -6.219, "conduction": -3.982}, "HSE06_with_spin_orbit_shift": {"valence": -6.212, "conduction": -3.998}}, "edges_in_this_cell's_zone": ["0.41 Å⁻¹ from Γ", "0.81 Å⁻¹ from Γ"], "gap_eV": 2.214, "least_direct_gap_eV": 2.674, "vacuum_rise_from_far_to_facing_side_eV": -0.0, "before_relaxing": {"symbols": ["Pd", "Pd", "S", "S", "S", "S"], "cell": [[5.4168, 0.0, 0.0], [0.0, 5.5388, 0.0], [0.0, 0.0, 15.3176]], "positions": [[0.0, 0.0, 7.6588], [2.7084, 2.7694, 7.6588], [2.112552, -0.636962, 7.0], [-2.112552, 0.636962, 8.3176], [0.595848, 2.132438, 7.0], [-0.595848, -2.132438, 8.3176]]}, "relaxed": {"symbols": ["Pd", "Pd", "S", "S", "S", "S"], "cell": [[5.40475, 0.0, 0.0], [0.0, 5.522563, 0.0], [0.0, 0.0, 15.2937]], "positions": [[0.0, 0.0, 7.64685], [2.702375, 2.761282, 7.64685], [2.150235, 4.914822, 7.0], [3.254515, 0.607741, 8.2937], [0.55214, 2.15354, 7.0], [4.85261, 3.369023, 8.2937]]}}, "alignment": "type I, with both carriers lowest in HfSSe", "barriers_from_first_into_second_eV": {"electron": 0.772, "hole": 0.032}, "stack": {"principal_strains": [[0.0075, -0.001], [0.001, -0.0074]], "spacing_A": 3.238, "rigid_binding_meV_per_A2": 14.85, "rise_of_second_sheet_by_the_dipole_eV": -0.066, "before_relaxing": {"symbols": ["S", "Hf", "Se", "S", "Hf", "Se", "S", "Hf", "Se", "S", "Hf", "Se", "S", "Hf", "Se", "S", "Hf", "Se", "S", "Hf", "Se", "S", "Hf", "Se", "S", "Hf", "Se", "S", "Hf", "Se", "S", "Hf", "Se", "S", "Hf", "Se", "S", "Hf", "Se", "S", "Hf", "Se", "S", "Hf", "Se", "Pd", "Pd", "S", "S", "S", "S", "Pd", "Pd", "S", "S", "S", "S", "Pd", "Pd", "S", "S", "S", "S", "Pd", "Pd", "S", "S", "S", "S", "Pd", "Pd", "S", "S", "S", "S", "Pd", "Pd", "S", "S", "S", "S"], "cell": [[11.056342, 0.0, 0.0], [-5.528171, 16.094883, 0.0], [0.0, 0.0, 21.625475]], "positions": [[3.685447, 10.729922, 7.0], [3.685447, 12.875907, 8.385896], [1.842724, 11.802915, 9.992775], [5.528171, 7.510946, 7.0], [5.528171, 9.65693, 8.385896], [3.685447, 8.583938, 9.992775], [7.370894, 4.291969, 7.0], [7.370894, 6.437953, 8.385896], [5.528171, 5.364961, 9.992775], [9.213618, 1.072992, 7.0], [9.213618, 3.218977, 8.385896], [7.370894, 2.145984, 9.992775], [-0.0, 10.729922, 7.0], [0.0, 12.875907, 8.385896], [-1.842724, 11.802915, 9.992775], [1.842724, 7.510946, 7.0], [1.842724, 9.65693, 8.385896], [-0.0, 8.583938, 9.992775], [3.685447, 4.291969, 7.0], [3.685447, 6.437953, 8.385896], [1.842724, 5.364961, 9.992775], [5.528171, 1.072992, 7.0], [5.528171, 3.218977, 8.385896], [3.685447, 2.145984, 9.992775], [1.842724, 13.948899, 7.0], [7.370894, 0.0, 8.385896], [-0.0, 15.021891, 9.992775], [-3.685447, 10.729922, 7.0], [-3.685447, 12.875907, 8.385896], [5.528171, 11.802915, 9.992775], [-1.842724, 7.510946, 7.0], [-1.842724, 9.65693, 8.385896], [7.370894, 8.583938, 9.992775], [-0.0, 4.291969, 7.0], [0.0, 6.437953, 8.385896], [-1.842724, 5.364961, 9.992775], [1.842724, 1.072992, 7.0], [1.842724, 3.218977, 8.385896], [-0.0, 2.145984, 9.992775], [-1.842724, 13.948899, 7.0], [3.685447, 0.0, 8.385896], [-3.685447, 15.021891, 9.992775], [5.528171, 13.948899, 7.0], [0.0, 0.0, 8.385896], [3.685447, 15.021891, 9.992775], [0.31, 10.899922, 13.978625], [3.074086, 8.217442, 13.978625], [5.229813, 8.765517, 14.625475], [0.918358, 7.669366, 13.331775], [2.465727, 10.351847, 14.625475], [3.682444, 6.083036, 13.331775], [5.838171, 10.899922, 13.978625], [-2.454085, 8.217442, 13.978625], [-0.298358, 8.765517, 14.625475], [6.446529, 7.669366, 13.331775], [-3.062444, 10.351847, 14.625475], [9.210615, 6.083036, 13.331775], [0.31, 5.534961, 13.978625], [3.074086, 2.852481, 13.978625], [5.229813, 3.400556, 14.625475], [0.918358, 2.304405, 13.331775], [2.465727, 4.986886, 14.625475], [3.682444, 0.718075, 13.331775], [5.838171, 5.534961, 13.978625], [8.602257, 2.852481, 13.978625], [-0.298358, 3.400556, 14.625475], [6.446529, 2.304405, 13.331775], [7.993898, 4.986886, 14.625475], [9.210615, 0.718075, 13.331775], [0.31, 0.17, 13.978625], [-2.454085, 13.582403, 13.978625], [-0.298358, 14.130478, 14.625475], [6.446529, 13.034328, 13.331775], [-3.062444, 15.716808, 14.625475], [-1.845727, 11.447998, 13.331775], [5.838171, 0.17, 13.978625], [3.074086, 13.582403, 13.978625], [5.229813, 14.130478, 14.625475], [0.918358, 13.034328, 13.331775], [2.465727, 15.716808, 14.625475], [3.682444, 11.447998, 13.331775]]}, "relaxed": {"symbols": ["S", "Hf", "Se", "S", "Hf", "Se", "S", "Hf", "Se", "S", "Hf", "Se", "S", "Hf", "Se", "S", "Hf", "Se", "S", "Hf", "Se", "S", "Hf", "Se", "S", "Hf", "Se", "S", "Hf", "Se", "S", "Hf", "Se", "S", "Hf", "Se", "S", "Hf", "Se", "S", "Hf", "Se", "S", "Hf", "Se", "Pd", "Pd", "S", "S", "S", "S", "Pd", "Pd", "S", "S", "S", "S", "Pd", "Pd", "S", "S", "S", "S", "Pd", "Pd", "S", "S", "S", "S", "Pd", "Pd", "S", "S", "S", "S", "Pd", "Pd", "S", "S", "S", "S"], "cell": [[11.056342, 0.0, 0.0], [-5.528171, 16.094883, 0.0], [0.0, 0.0, 21.567963]], "positions": [[3.684077, 10.728768, 7.013857], [3.684926, 12.871178, 8.390768], [1.83892, 11.798184, 9.991374], [5.520614, 7.512058, 7.017112], [5.528076, 9.652548, 8.393482], [3.686191, 8.582262, 10.015476], [7.362267, 4.297474, 7.000982], [7.373037, 6.437147, 8.386923], [5.537999, 5.358493, 10.003926], [9.212361, 1.061909, 7.001166], [9.214143, 3.213261, 8.360909], [7.384303, 2.140324, 9.973479], [0.009949, 10.736819, 7.003048], [0.001105, 12.878529, 8.380776], [-1.83997, 11.807638, 9.961169], [1.849062, 7.512454, 7.017643], [1.841283, 9.653233, 8.396383], [-0.013458, 8.588245, 9.982835], [3.684065, 4.301284, 7.017546], [3.68496, 6.435677, 8.408216], [1.831413, 5.359799, 10.006736], [5.526463, 1.074402, 7.015579], [5.52969, 3.217056, 8.388011], [3.687795, 2.153628, 9.996882], [1.845326, 13.952465, 7.007155], [1.843902, 16.088803, 8.393003], [0.001059, 15.01828, 10.004703], [7.362063, 10.737312, 7.005628], [-3.686364, 12.879035, 8.38376], [5.52893, 11.796363, 9.988116], [-1.84309, 7.513886, 7.002496], [-1.841745, 9.658894, 8.369039], [7.383289, 8.587365, 9.982766], [0.010259, 4.297876, 7.0], [-0.001596, 6.436977, 8.387737], [9.213804, 5.348919, 9.962936], [1.844926, 1.074801, 7.017431], [1.839667, 3.217671, 8.391154], [-0.015255, 2.141348, 9.972111], [-1.843387, 13.965532, 7.007843], [-1.842377, 16.093455, 8.400085], [-3.686949, 15.018327, 10.005805], [5.525756, 13.952522, 7.008307], [5.525959, 16.089337, 8.393112], [3.685105, 15.008594, 10.000821], [0.313518, 10.896556, 13.86331], [3.078786, 8.221855, 13.865505], [5.226288, 8.76136, 14.540899], [0.92456, 7.668205, 13.234565], [2.470787, 10.363771, 14.522656], [3.682404, 6.073549, 13.220061], [5.840248, 10.898059, 13.868894], [-2.454813, 8.224254, 13.881109], [-0.29446, 8.761142, 14.533842], [6.438823, 7.676037, 13.233571], [-3.07155, 10.355011, 14.567963], [-1.846287, 6.08687, 13.259384], [0.315695, 5.530911, 13.878894], [3.082997, 2.855688, 13.879753], [5.230376, 3.394416, 14.554668], [0.930787, 2.314152, 13.246985], [2.471271, 4.995047, 14.53614], [3.675726, 0.705465, 13.222089], [5.838907, 5.530832, 13.871891], [8.603301, 2.859212, 13.862746], [-0.300625, 3.395031, 14.541105], [6.433209, 2.323479, 13.227478], [7.989011, 4.991888, 14.549961], [9.213078, 0.720482, 13.207798], [0.312277, 0.16867, 13.865962], [-2.451707, 13.584508, 13.872966], [-0.293691, 14.124837, 14.530193], [6.448268, 13.045206, 13.222451], [-3.062351, 15.720879, 14.539079], [-1.855098, 11.430347, 13.258303], [5.838032, 0.167578, 13.854866], [3.074473, 13.585516, 13.843198], [5.225308, 14.12553, 14.526434], [0.909505, 13.043715, 13.205007], [2.467143, 15.724452, 14.511921], [3.685922, 11.435576, 13.202559]]}}, "notes_on_the_results": {"warnings": ["One barrier is too near zero for this method to settle the type of alignment."]}, "run_times": ["r²SCAN+rVV10 relaxation of a free sheet in VASP, on 9×9 k-points (3 atoms): 1,118 s on 16 vCPUs (AMD EPYC).", "r²SCAN and HSE06 bands of a free sheet in VASP, on 12×12 k-points (3 atoms): 145 s on 16 vCPUs (Intel Xeon).", "r²SCAN bands of a free sheet with spin–orbit coupling in VASP, on 24×24 k-points (3 atoms): 318 s on 16 vCPUs (Intel Xeon).", "r²SCAN+rVV10 relaxation of a free sheet in VASP, on 6×6 k-points (6 atoms): 737 s on 16 vCPUs (Intel Xeon).", "r²SCAN and HSE06 bands of a free sheet in VASP, on 10×8 k-points (6 atoms): 448 s on 16 vCPUs (Intel Xeon).", "r²SCAN bands of a free sheet with spin–orbit coupling in VASP, on 20×16 k-points (6 atoms): 824 s on 16 vCPUs (Intel Xeon).", "r²SCAN+rVV10 search for the stack's spacing in VASP, on 2×2 k-points (81 atoms): 2,828 s on 60 vCPUs (Intel Xeon).", "r²SCAN+rVV10 relaxation of the stack in VASP, on 2×2 k-points, 2 runs (81 atoms): 1,013 to 2,133 s each on 60 vCPUs (Intel Xeon).", "r²SCAN+rVV10 energy and dipole of the stack in VASP, on 2×2 k-points (81 atoms): 673 s on 60 vCPUs (Intel Xeon).", "r²SCAN+rVV10 energy and dipole of the stack's lower sheet in VASP, on 2×2 k-points (45 atoms): 637 s on 60 vCPUs (Intel Xeon).", "r²SCAN+rVV10 energy and dipole of the stack's upper sheet in VASP, on 2×2 k-points (36 atoms): 1,193 s on 60 vCPUs (AMD EPYC)."]}